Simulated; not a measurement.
{"formula": "Ca3AlN3", "space_group": "P2_1/c", "property": "point defect", "of": {"defect": "interstitial H"}, "method": {"name": "DD-RSH-CAM supercell at one k-point, with the atoms held where r²SCAN left them after a search in PBEsol, and corrected for its size", "program": "VASP 6.6.1, with our DFT code for the band gap and the permittivities, and pydefect 0.10.1 for the correction", "known_error": "Hydrogen's levels were 0.13 eV from measured ones on average in eight semiconductors, though in wide gaps it came out deep where a shallow state is also seen."}, "notes": ["Charges from +1 to −1 were calculated, in a supercell of 112 atoms whose images lie 12.2 Å apart. There, at one mean-value k-point, away from Γ, VASP relaxed eleven defect structures with PBEsol, and then, with r²SCAN, the best at each charge that the defect held. A relaxation stops, often at its first step in the second functional, once it is predicted to gain under 4 meV more in the first or 8 meV in the second, and that gain is counted. One that runs out of steps may have up to 50 meV left. The size correction (after Kumagai and Oba) uses a static permittivity of 15 to 22 by axis.", "Only its likeliest places were calculated, so a lower one may have been missed. Only the nearest neighbours are listed, so longer bonds may be left out.", "The remaining notes are on the crystal's structure and ground state.", "The gap in r²SCAN is typically 20 to 30% too narrow, by our tests."], "caution": "Some of these results are doubtful; see the notes after them.", "values": {"host_band_gap_eV": 4.04, "stable_charges": null, "transition_levels": [{"charges": "+1/-1", "above_valence_band_eV": null, "below_conduction_band_eV": null}]}, "structure": {"cell": {"a": 6.854, "b": 6.099, "c": 9.761, "beta": 93.83}, "sites": [["Ca", "4e", 0.076, 0.1419, 0.1495], ["Ca", "4e", 0.3529, 0.7175, 0.8047], ["Ca", "4e", 0.3729, 0.2069, 0.9238], ["Al", "4e", 0.1601, 0.5904, 0.0601], ["N", "4e", 0.1033, 0.0389, 0.3823], ["N", "4e", 0.2585, 0.6242, 0.5288], ["N", "4e", 0.3397, 0.0685, 0.6762]], "relaxed_in": "r²SCAN", "starting_structure": "a calculated one from the Materials Project"}, "ground_state": {"method": "r²SCAN", "program": "our DFT code", "energy_above_hull_meV_per_atom": 0, "magnetic_order": "none"}, "notes_on_the_results": {"notes": ["VASP then ran DD-RSH-CAM on two of the defect's structures and on the perfect cell, with the atoms held. Those are the states that were stable in r²SCAN or might become so, and the hybrid hasn't tested any other charge. The valence-band top is the perfect cell's highest level, moved by r²SCAN's step from its k-point to the true top, and the gap of 4.0 eV is DD-RSH-CAM's by our DFT code. DD-RSH-CAM's share of exact exchange falls from 100% at short range to 19% at long range, which is the inverse of the crystal's electronic permittivity, and is half way between at 0.4 Å.", "As the Fermi level rises through the gap, the defect's charge seems to go from +1 to −1. (+1/−1) isn't settled: at a charge of 0, the search for a trapped electron found only one that has at most a quarter of its orbital on any one atom, and whose depth this method can't give. Such a carrier can still be a small polaron that one atom shares with its neighbours. By r²SCAN or r²SCAN+rVV10, with the self-interaction taken out, most that we examined had over two thirds of their orbital on seven atoms. Whatever that state's energy, the charges +1 and −1 cross 2.91 eV above the valence-band top and 1.13 eV below the conduction-band bottom, so the donor level is at least that deep. The charge of −1 may not be stable at all, since the state at a charge of 0 may lie lower.", "Counting from the valence-band top, the study from r²SCAN's energies, in HSE06's gap of 3.6 eV, has (+1/−1) unsettled at 2.43 eV.", "At a charge of +1, it has 1 N at 1.01 Å. At a charge of −1, it has 1 Al at 1.78 Å and 3 Ca at 2.06 to 2.12 Å."]}, "run_times": {"this_property": ["Our DFT code, r²SCAN DFPT permittivity and Born charges with their ground state (28 atoms, 24 k-points, further k-points of its own for the field's response): 89 s on 4 vCPUs (Intel Xeon Platinum 8488C).", "Our DFT code, RPA@r²SCAN dielectric matrix at one q-point with its ground state (28 atoms, 2 k-points, 1,698 empty bands, 150 eV screening cutoff): 44 s on 16 vCPUs (AMD EPYC).", "Our DFT code, DD-RSH-CAM single point (28 atoms, 18 k-points): 84 s on 16 vCPUs (AMD EPYC).", "Our DFT code, DD-RSH-CAM's screened stand-in single point with band energies (28 atoms, 18 k-points, bands at 6 k-points): 3.4 min on 16 vCPUs (AMD EPYC).", "Our DFT code, r²SCAN single point (28 atoms, 24 k-points): 16 s on 4 vCPUs (AMD EPYC).", "Our DFT code, HSE06 single point with band energies (28 atoms, 18 k-points, bands at 6 k-points): 2.1 min on 16 vCPUs (AMD EPYC).", "Our DFT code, r²SCAN single point with band energies (28 atoms, 48 k-points, bands at 4 k-points): 11 s on 16 vCPUs (AMD EPYC).", "Our DFT code, r²SCAN DFPT Γ-point phonons, permittivity and Born charges with their ground state (28 atoms, 24 k-points, further k-points of its own for the field's response): 81 s on 16 vCPUs (AMD EPYC).", "pydefect, finite-size charge corrections, 21 runs: 2 to 5 s each on 4 vCPUs, summing to 63 s.", "Its runs, timed or not, include those on the perfect crystal, and the semilocal search for the defect's structures."]}}